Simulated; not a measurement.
{"formula": "CsCuPdF5", "space_group": "Imma", "property": "Bader charges", "method": {"name": "r²SCAN+U (U = 3 eV on Cu), with Bader's analysis of the density", "program": "our DFT code", "known_error": "In our tests on over 100 crystals, our DFT code's and VASP's mean charges of an element differed by 0.01 e in the median, and by about 0.3 e at most, in perchlorates, where our DFT code's match a calculation with all the electrons."}, "notes": ["A Bader charge is not an oxidation state: in a salt it's usually smaller, and in an alloy it also counts how the atoms share the space.", "Our own script averages the atoms' charges, and gives any maximum of the density on a bond between two like atoms of a non-metal or metalloid to those atoms.", "The remaining notes are on the crystal's structure and ground state.", "In our tests on five chlorides and bromides, the gap in r²SCAN with a U was up to 1.5 eV too narrow. We have tested no fluoride, whose gap may be several eV too narrow.", "r²SCAN+U can choose the wrong magnetic order, or give one to a crystal that really has none.", "Where Cu is beyond divalent, the gap and the moments can be false: r²SCAN with a U gave both to LaCuO₃, whose films are paramagnetic metals (Wang et al., arXiv:2504.07369, 2025)."], "structure": {"cell": {"a": 6.719, "b": 7.315, "c": 10.791}, "sites": [["Cs", "4e", 0, 0.25, 0.6066], ["Cu", "4a", 0, 0, 0], ["Pd", "4c", 0.25, 0.25, 0.25], ["F", "4e", 0, 0.25, 0.9412], ["F", "16j", 0.2282, 0.0597, 0.1218]], "relaxed_in": "r²SCAN+U (U = 3 eV on Cu)", "starting_structure": "a calculated one, made by putting other elements into a structure from the Materials Project or the Crystallography Open Database and relaxing it with the learned potential PET-OMat"}, "values": {"mean_charges_e": {"Cs": 0.94, "Cu": 1.48, "Pd": 1.09, "F": -0.7}, "mean_basin_volumes_Å3": {"Cs": 35.4, "Cu": 8.7, "Pd": 18.1, "F": 14.1}}, "ground_state": {"method": "r²SCAN+U", "program": "our DFT code", "energy_above_hull_meV_per_atom": 10, "magnetic_order": "antiferromagnetic"}, "run_times": {"this_property": ["Our DFT code, r²SCAN+U single point with Bader charges (16 atoms, 144 k-points, spin-polarised): 28 s on 16 vCPUs (Intel Xeon)."]}}